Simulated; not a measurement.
{"formula": "Sr2Pb2HoCu3O8", "space_group": "P4/mmm", "property": "Bader charges", "method": {"name": "r²SCAN+U (U = 3 eV on Cu), with Bader's analysis of the density", "program": "our DFT code", "known_error": "In our tests on ten compounds of lanthanides with 4f in the core, our DFT code's charge on the lanthanide was 0.03 to 0.08 e higher than VASP's, and no other element's differed by more."}, "notes": ["Sites are numbered by element in the order of the structure's list, and are given only where an element's atoms differ by 0.05 e or more.", "A Bader charge is not an oxidation state: in a salt it's usually smaller, and in an alloy it also counts how the atoms share the space.", "Our own script averages the atoms' charges, and gives any maximum of the density on a bond between two like atoms of a non-metal or metalloid to those atoms.", "The values leave out spin–orbit coupling.", "The remaining notes are on the crystal's structure and ground state.", "A real form can lie above another if it is made at high pressure or temperature. DFT can also misrank two forms, as r²SCAN puts rutile above anatase, and hcp Co above bcc.", "Ho is calculated as trivalent, with its 4f electrons held in the core, so their moment and levels are left out. Its PAW file is pslibrary's, regenerated with an added f projector that was set by agreement with VASP.", "VASP's runs for spin–orbit coupling didn't start from the ground state's filling of the orbitals, and with a U they may have ended in others.", "In our tests on ten oxides and oxychlorides of divalent Cu, the gap in r²SCAN with a U missed measured ones by 0.4 eV on average, and was from 1.0 too narrow to 0.4 too wide.", "The ground state's values with spin–orbit coupling are our DFT code's without it, plus the changes that VASP finds in r²SCAN+U, since our DFT code can't add it with our PAW files that hold 4f electrons in the core.", "r²SCAN+U can choose the wrong magnetic order, or give one to a crystal that really has none.", "Where Cu is beyond divalent, the gap and the moments can be false: r²SCAN with a U gave both to LaCuO₃, whose films are paramagnetic metals (Wang et al., arXiv:2504.07369, 2025)."], "caution": "The crystal's structure or ground state is in some doubt; see the notes after the results.", "values": {"mean_charges_e": {"Sr": 1.62, "Pb": 1.17, "Ho": 2.2, "Cu": 0.91, "O": -1.31}, "charges_of_unlike_sites_e": {"Cu1": 0.5, "Cu2": 1.11, "O1": -1.26, "O2": -1.36, "O3": -1.31}, "mean_basin_volumes_Å3": {"Sr": 16.4, "Pb": 22.1, "Ho": 12.3, "Cu": 11.4, "O": 13.1}}, "structure": {"cell": {"a": 3.801, "c": 15.791}, "sites": [["Sr", "2g", 0, 0, 0.219], ["Pb", "2h", 0.5, 0.5, 0.386], ["Ho", "1a", 0, 0, 0], ["Cu", "1b", 0, 0, 0.5], ["Cu", "2h", 0.5, 0.5, 0.1035], ["O", "2g", 0, 0, 0.382], ["O", "2h", 0.5, 0.5, 0.2499], ["O", "4i", 0, 0.5, 0.0904]], "relaxed_in": "r²SCAN+U (U = 3 eV on Cu)", "starting_structure": "a calculated one from the Materials Project"}, "ground_state": {"method": "r²SCAN+U", "program": "our DFT code", "energy_above_hull_meV_per_atom": 16, "magnetic_order_without_4f_moments": "antiferromagnetic"}, "notes_on_the_results": {"notes": ["The remaining notes are on the crystal's structure and ground state.", "Another structure of this formula, one from the Materials Project in space group P2_1/c, lies 10 meV per atom below the crystal."]}, "run_times": {"this_property": ["Our DFT code, r²SCAN+U single point with Bader charges (32 atoms, 100 k-points, spin-polarised): 43 s on 16 vCPUs (AMD EPYC)."]}}